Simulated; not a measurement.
{"formula": "MoNiAs", "space_group": "Pnma", "property": "plasma frequency and Fermi velocity", "method": {"name": "r²SCAN", "program": "The DFT code and BoltzTraP2 26.3.1", "known_error": "In our tests on 28 metals, its plasma frequencies missed the measured ones by 13% in the median and were mostly too high, most of all in the magnets Fe and FeSn, at 1.7 and 2.6 times the measured."}, "notes": ["BoltzTraP2 interpolated the bands from 540 irreducible k-points. The sums over the Fermi surface are at 300 K, without spin–orbit coupling. The plasma frequency is Drude's, unscreened. All electrons are taken to have one mean free path λ, which isn't calculated. Correlations that make electrons heavier are left out.", "These are the figures of the magnetic order that is given, and can change much with that order.", "The remaining notes are on the crystal's structure and ground state.", "r²SCAN can give a metal moments that are too large, or that the real one lacks, and can choose the wrong order."], "values": {"plasma_frequency_eV": 2.54, "rms_fermi_velocity_1e5_m_per_s": 2.59, "resistivity_times_mean_free_path_1e-16_ohm_m2": 21.4, "lowest_plasma_frequency_eV": 2.45, "highest_plasma_frequency_eV": 2.63, "resistivity_times_mean_free_path_along_best_axis_1e-16_ohm_m2": 19.9, "resistivity_times_mean_free_path_along_worst_axis_1e-16_ohm_m2": 23.0, "spin_polarisation_of_current_percent": -9}, "structure": {"cell": {"a": 5.96, "b": 3.821, "c": 7.093}, "sites": [["Mo", "4c", 0.02, 0.25, 0.1727], ["Ni", "4c", 0.151, 0.25, 0.5677], ["As", "4c", 0.2684, 0.25, 0.8804]], "relaxed_in": "r²SCAN", "starting_structure": "a calculated one from the Alexandria database"}, "ground_state": {"method": "r²SCAN", "program": "dft", "energy_above_hull_meV_per_atom": 81, "magnetic_order": "ferromagnetic"}, "notes_on_the_results": {"notes": ["The plasma frequency is 2.63 eV along a, 2.54 along b and 2.45 along c, with a root mean square of 2.54.", "The resistivity times λ is 19.9 × 10⁻¹⁶ Ω m² along a, 21.5 along b and 23.0 along c, with a harmonic mean of 21.4.", "The mean plasma frequency is 1.71 eV for the majority spin and 1.87 eV for the minority spin, which add in squares. In these sums the two spins have 0.27 and 0.23 states per eV and atom, with root-mean-square velocities of 2.39 and 2.81 × 10⁵ m/s. With one relaxation time, the current's spin polarisation is 9%, in favour of the minority spin.", "The remaining notes are on the crystal's structure and ground state.", "Another structure of this formula, one built by analogy with a form of CrNiAs, in space group P-62m, lies 34 meV per atom below the crystal."]}, "run_times": {"this_property": ["r²SCAN single point with band energies, 5 runs (12 atoms, 540 k-points, spin-polarised): from 28 s (bands at 540 k-points) to 88 s (bands at 320 k-points) on 16 vCPUs, summing to 4.2 min.", "BoltzTraP2, band interpolation and Boltzmann transport, 3 runs (12 atoms, 17 bands): from 5 s (224 irreducible k-points) to 6 s (540 irreducible k-points) on 4 vCPUs (Intel Xeon), summing to 17 s.", "Together these used 69 vCPU-minutes."]}}